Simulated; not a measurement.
{"formula": "(NH4)(N3)", "space_group": "Pmna", "property": "electric field gradients and quadrupole couplings", "method": {"name": "r²SCAN+rVV10", "program": "dft", "known_error": "In our tests on 74 crystals, 83 quadrupole couplings of various elements lay typically 10% from the measured ones, and within 25% four times in five, though small ones can be far off."}, "notes": ["The gradients are for atoms at rest. Vzz is the tensor's principal value of largest size. A coupling is the size of eQVzz/h, for the isotope's tabulated quadrupole moment Q (Stone, IAEA, INDC(NDS)-0833, 2021). A site's number counts its element's sites in the structure's order.", "Our tests had no ²H, and no ¹⁴N in a molecule. Where water or a CH₃, NH₃ or NH₄ group turns, a measured coupling is an average, and can be far smaller.", "The remaining notes are on the crystal's structure and ground state.", "r²SCAN makes azides too stable beside N₂. So an azide can seem stable though the real one would release energy by giving off N₂.", "In a crystal of molecules, the gap in r²SCAN+rVV10 was typically 35 to 45% narrower than by G₀W₀ in our tests."], "structure": {"cell": {"a": 8.833, "b": 3.68, "c": 8.565}, "sites": [["N", "2a", 0, 0, 0], ["N", "2b", 0.5, 0, 0], ["N", "4e", 0.133, 0, 0], ["N", "4g", 0.25, 0.4568, 0.25], ["N", "4h", 0, 0.1017, 0.63], ["H", "8i", 0.1632, 0.3815, 0.708], ["H", "8i", 0.2097, 0.2945, 0.1605]], "relaxed_in": "r²SCAN+rVV10", "starting_structure": "a measured one from the Crystallography Open Database"}, "values": {"sites": {"N1": {"Vzz_1e21_V_per_m2": -1.39, "asymmetry": 0.42, "Vzz_axis": "along a (towards a neighbouring N)", "isotope": "14N", "quadrupole_coupling_size_MHz": 0.688, "highest_NQR_line_MHz": 0.589}, "N2": {"Vzz_1e21_V_per_m2": -1.35, "asymmetry": 0.08, "Vzz_axis": "towards a neighbouring N", "isotope": "14N", "quadrupole_coupling_size_MHz": 0.667, "highest_NQR_line_MHz": 0.514}, "N3": {"Vzz_1e21_V_per_m2": 4.18, "asymmetry": 0.37, "Vzz_axis": "along a (towards a neighbouring N)", "isotope": "14N", "quadrupole_coupling_size_MHz": 2.07, "highest_NQR_line_MHz": 1.74}, "N4": {"Vzz_1e21_V_per_m2": 0.059, "asymmetry": 0.66, "Vzz_axis": "at 44° to the line to its nearest atom, an H", "isotope": "14N", "quadrupole_coupling_size_MHz": 0.029, "highest_NQR_line_MHz": 0.027}, "N5": {"Vzz_1e21_V_per_m2": 4.22, "asymmetry": 0.16, "Vzz_axis": "towards a neighbouring N", "isotope": "14N", "quadrupole_coupling_size_MHz": 2.08, "highest_NQR_line_MHz": 1.65}, "H1": {"Vzz_1e21_V_per_m2": 2.69, "asymmetry": 0.0, "isotope": "2H", "quadrupole_coupling_size_MHz": 0.186, "highest_NQR_line_MHz": 0.14}, "H2": {"Vzz_1e21_V_per_m2": 2.68, "asymmetry": 0.01, "isotope": "2H", "quadrupole_coupling_size_MHz": 0.186, "highest_NQR_line_MHz": 0.139}}}, "ground_state": {"method": "r²SCAN+rVV10", "program": "dft", "energy_above_hull_meV_per_atom": 178, "magnetic_order": "none"}, "notes_on_the_results": {"notes": ["By Löwdin's projections, N1's p orbital along the axis of Vzz holds 1.12 electrons, and the two across it 1.20 each on average; N3's p orbital along the axis of Vzz holds 1.19 electrons, and the two across it 1.34 each on average; N5's p orbital along the axis of Vzz holds 1.18 electrons, and the two across it 1.35 each on average. These counts move charge from anions to cations, so they compare only between sites with like neighbours, and to about 0.03 electron. In our tests an imbalance of under 0.2 electron followed the gradient poorly.", "The remaining notes are on the crystal's structure and ground state.", "Its volume ends 5% smaller than in the measured structure from which it began. The calculation leaves out thermal and zero-point expansion."]}, "run_times": {"this_property": ["r²SCAN+rVV10 single point with electric field gradients (32 atoms, 126 k-points): 5 s on 16 vCPUs (AMD EPYC).", "r²SCAN+rVV10 single point (32 atoms, 126 k-points): 5 s on 16 vCPUs (AMD EPYC).", "Together these used 2.7 vCPU-minutes."]}}